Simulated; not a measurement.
{"formula": "La3Pt3Ga", "space_group": "C2/m", "property": "Bader charges", "method": {"name": "r²SCAN, with Bader's analysis of the density", "program": "our DFT code", "known_error": "In our tests on over 100 crystals, our DFT code's and VASP's mean charges of an element differed by 0.01 e in the median, and by about 0.3 e at most, in perchlorates, where our DFT code's match a calculation with all the electrons."}, "notes": ["Sites are numbered by element in the order of the structure's list, and are given only where an element's atoms differ by 0.05 e or more.", "A Bader charge is not an oxidation state: in a salt it's usually smaller, and in an alloy it also counts how the atoms share the space.", "Our own script averages the atoms' charges, and gives any maximum of the density on a bond between two like atoms of a non-metal or metalloid to those atoms.", "Electrons between the atoms, as in an electride, count as an atom's unless the density has a maximum there.", "The values leave out spin–orbit coupling."], "structure": {"cell": {"a": 11.609, "b": 4.146, "c": 15.014, "beta": 110.95}, "sites": [["La", "4i", 0.0238, 0, 0.3826], ["La", "4i", 0.1021, 0, 0.9237], ["La", "4i", 0.2336, 0, 0.2268], ["Pt", "4i", 0.3645, 0, 0.4528], ["Pt", "4i", 0.3714, 0, 0.9247], ["Pt", "4i", 0.4757, 0, 0.7655], ["Ga", "4i", 0.263, 0, 0.5949]], "relaxed_in": "r²SCAN", "starting_structure": "a calculated one from the Alexandria database"}, "values": {"mean_charges_e": {"La": 1.5, "Pt": -1.54, "Ga": 0.14}, "charges_of_unlike_sites_e": {"Pt1": -1.45, "Pt2": -1.55, "Pt3": -1.63}, "mean_basin_volumes_Å3": {"La": 22.2, "Pt": 28.4, "Ga": 16.7}}, "ground_state": {"method": "r²SCAN", "program": "our DFT code", "energy_above_hull_meV_per_atom": 50, "magnetic_order": "none"}, "run_times": {"this_property": ["Our DFT code, r²SCAN single point with Bader charges (14 atoms, 288 k-points): 22 s on 16 vCPUs (AMD EPYC)."]}}